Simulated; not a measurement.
{"formula": "HgCdO2", "space_group": "C2/m", "property": "point defect", "of": {"defect": "N on O's site"}, "method": {"name": "r²SCAN supercell at one k-point, searched from several starting structures in PBEsol, corrected for its size, and set against HSE06's band edges, with the energies of the states that are stable or nearly so from a larger supercell of 128 atoms", "program": "VASP 6.6.1, with our DFT code for the band edges and the permittivity, and pydefect 0.10.1 for the correction", "known_error": "Twenty-four acceptors' levels were 0.26 eV from measured ones on average, and mostly too deep; formation energies were 0.5 eV off for Schottky and Frenkel pairs, nearly all in halides, and a like calculation of neutral oxygen vacancies was 0.8 eV off; those tests had no larger supercell, with which 21 acceptors' error fell from 0.22 to 0.16 eV."}, "notes": ["Charges from +1 to −1 were calculated, in a supercell of 64 atoms whose images lie 10.5 Å apart. There, at one mean-value k-point, away from Γ, VASP relaxed 17 defect structures with PBEsol, and then, with r²SCAN, the best at each charge that the defect held. A relaxation stops, often at its first step in the second functional, once it is predicted to gain under 4 meV more in the first or 8 meV in the second, and that gain is counted. One that runs out of steps may have up to 50 meV left. The size correction (after Kumagai and Oba) uses a static permittivity of 7.7 to 10.9 by axis.", "Each charge's spin was chosen at a k-point that splits degenerate levels, and in PBEsol unless another came close there, so a higher one may be the true one. Only the nearest neighbours are listed, so longer bonds may be left out.", "The remaining notes are on the crystal's structure and ground state.", "The gap of an oxide of Zn, Cd, In or tetravalent Sn in r²SCAN is often half the real one."], "caution": "Some of these results are doubtful; see the notes after them.", "structure": {"cell": {"a": 6.036, "b": 3.473, "c": 6.241, "beta": 99.71}, "sites": [["Hg", "2a", 0, 0, 0], ["Cd", "2d", 0, 0.5, 0.5], ["O", "4i", 0.1336, 0, 0.3123]], "relaxed_in": "r²SCAN", "starting_structure": "a calculated one from the Materials Project"}, "values": {"host_band_gap_eV": 1.93, "stable_charges": null, "transition_levels": [{"charges": "+1/0", "above_valence_band_eV": null, "below_conduction_band_eV": null}, {"charges": "0/-1", "above_valence_band_eV": 1.62, "below_conduction_band_eV": 0.31}], "formation_energy_with_fermi_level_at_valence_band_top_eV": {"+1": null, "0": 4.3, "-1": 5.92}, "formation_energy_with_fermi_level_in_mid_gap_eV": 4.3, "growth_for_these_energies": {"chemical_potentials_from_elements_at_0_K_eV": {"N": -1.03, "O": -0.9}, "in_equilibrium_with": ["elemental Hg", "N₂ gas at 1000 K and 1 bar", "solid CdO from the Materials Project"]}, "unpaired_electrons": {"+1": 2, "0": 1, "-1": 0}, "capture_of_a_carrier": {"charge_before": -1, "captures": "hole", "zero_phonon_line_eV": 1.62, "relaxation_energy_eV": 0.32, "mean_phonon_energy_meV": 37, "huang_rhys_factor": null, "classical_barrier_to_nonradiative_capture_eV": null, "emission_peak_if_radiative_eV": 1.3, "emission_width_at_300_K_eV": 0.33}}, "ground_state": {"method": "r²SCAN", "program": "our DFT code", "energy_above_hull_meV_per_atom": 0, "magnetic_order": "none"}, "notes_on_the_results": {"notes": ["The perfect crystal gains by a distortion that a defect or a carrier set off in another calculation, so it is probably unstable at 0 K, and these numbers are for the undistorted form.", "Aligned by the mean electrostatic potential, HSE06's valence-band top lies 0.70 eV below r²SCAN's, and its conduction-band bottom 0.30 eV above r²SCAN's, whose gap is 0.93 eV with the supercell's settings. These values leave out spin–orbit coupling, which widens the ground state's gap by 0.04 eV. Unless it is said below, a deep level stays put while those edges move, so its depth changes by that edge's shift.", "With r²SCAN, VASP also relaxed the states that are stable or nearly so in a larger supercell, of 128 atoms whose images lie 13.9 Å apart, and corrected them likewise. That changed their energies by +0.04 eV at +1, +0.01 eV at 0 and +0.01 eV at −1. The results include those changes, while the structures, the relaxation that follows a capture and any other state's energy are the first cell's. Counting from the valence-band top, the first cell alone gave (+1/0) at 0.87 eV; (0/−1) at 1.61 eV. Not all of that is settled.", "At a charge of −1, it has 1 Hg at 1.99 Å and 3 Cd at 2.24 Å, where O had 1 Hg at 1.98 Å and 3 Cd at 2.32 Å. At a charge of 0, with one unpaired electron and 61% of the atoms' spin on one N, it has 1 Hg at 2.01 Å and 3 Cd at 2.30 Å, where O had 1 Hg at 1.98 Å and 3 Cd at 2.32 Å. At a charge of +1, with two unpaired electrons and 50% of the atoms' spin on one N, it has 1 Hg at 2.01 Å and 3 Cd at 2.32 to 2.36 Å, where O had 1 Hg at 1.98 Å and 3 Cd at 2.32 Å.", "By these energies the crystal can't form from O₂ at 1000 K and 1 bar (−1.10 eV for O), so the growth that needs the least of that gas is taken, whether or not it is the best.", "At a charge of −1 the defect can capture a hole from the valence-band top, which frees 1.62 eV. The atoms then move, by 2.1 amu^½ Å in mass-weighted distance, and give 0.32 eV to phonons, so the emission peaks at 1.30 eV. Of that relaxation, 0.14 eV is the correction for the cell's size, mostly for the ions' polarisation beyond it. The motion and its forces are only those within the cell. By the forces that set off that motion, the phonons' mean energy is 37 meV. That makes the band 0.26 eV wide at half its height in the cold, and 0.33 eV at 300 K. The classical barrier to capture and the Huang–Rhys factor are too sensitive to the small forces that were left on the initial structure to be given. Any error in HSE06's gap passes into these energies. Stiff modes rule the phonons' mean energy, so a Huang–Rhys factor made from it would be a lower bound. In our tests in GaN, this method's emission peaks were 0.15 to 0.9 eV too low.", "This method gives each carrier all of its band edge's move from r²SCAN to HSE06, or none of it, though a carrier may really take a part. Carriers that several atoms near the defect share, or that spread widely only in the larger supercell, are given none, which may leave the calculated state too low at a charge of +1. So the energy at a charge of +1 turns on that, and isn't settled. That leaves the list of stable charges and the level (+1/0) unsettled.", "These numbers aren't settled, and are only for information. The charges that came out stable are +1, 0 and −1. With the Fermi level at the valence-band top, the formation energy came out at 3.47 eV at a charge of +1. Counted from the valence-band top, the runs put the level (+1/0) at 0.84 eV."]}, "run_times": {"this_property": ["Our DFT code, r²SCAN single point (4 atoms, 147 k-points): 7 s on 4 vCPUs (AMD EPYC).", "Our DFT code, HSE06 single point (4 atoms, 256 k-points): 23 s on 16 vCPUs (AMD EPYC).", "Our DFT code, r²SCAN single point with band energies (4 atoms, 288 k-points, bands at 4 k-points): 6 s on 4 vCPUs (AMD EPYC).", "Our DFT code, r²SCAN DFPT Γ-point phonons, permittivity and Born charges with their ground state (4 atoms, 324 k-points, further k-points of its own for the field's response): 33 s on 16 vCPUs (Intel Xeon).", "pydefect, finite-size charge corrections, 27 runs: 2 to 4 s each on 4 vCPUs (AMD EPYC), summing to 72 s.", "Its runs, timed or not, include those on the perfect crystal, and any on an element, but not those behind its hull of competing phases."]}}